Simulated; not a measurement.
{"material": "amorphous Al₈₅La₁₅ oxide", "nominal_atomic_percent": {"Al": 34.0, "La": 6.0, "O": 60.0}, "how_its_cells_were_made": "The learned potential PET-MAD-S 1.6 cooled 6 melts of about 100 atoms (starting temperature 3100 to 3700 K) at 68 to 81 K/ps, with its pressure corrected to DFT's, to 45% of their starting temperature, and then to 300 K in a few ps. VASP, in r²SCAN+rVV10 without spin, then relaxed each glass's atoms and volume at 0 K. Springs kept the hot anions from pairing. So fast a quench leaves more disorder than a real glass has, and the composition may really crystallise or unmix.", "cell": "Number 5 of 6. One cell's values scatter about the glass's.", "atoms_in_the_cell": {"Al": 34, "La": 6, "O": 60}, "structure": {"method": "A learned potential's quench, last relaxed in r²SCAN+rVV10 by our DFT code.", "cubic_cell_side_angstrom": 10.645, "positions_angstrom": {"Al": [[1.78, 9.45, 5.04], [3.63, 2.27, 9.56], [0.4, 9.9, 2.14], [5.92, 1.79, 8.36], [9.35, 8.45, 6.07], [1.85, 4.71, 4.06], [8.66, 5.72, 7.76], [4.06, 7.55, 0.5], [0.58, 7.27, 8.27], [4.91, 3.46, 6.23], [10.51, 6.37, 3.11], [10.38, 3.78, 2.64], [6.81, 8.35, 10.08], [7.29, 0.58, 0.22], [3.58, 2.7, 4.18], [8.95, 3.47, 9.59], [2.74, 7.74, 3.31], [2.16, 2.04, 1.85], [6.81, 10.4, 4.91], [2.32, 4.55, 7.28], [6.24, 7.43, 7.25], [1.65, 1.92, 5.93], [0.28, 10.28, 7.21], [7.6, 10.27, 7.82], [3.67, 6.52, 5.83], [8.69, 1.08, 2.66], [5.91, 7.8, 4.07], [6.14, 3.13, 0.74], [10.62, 2.17, 8.07], [5.26, 4.78, 3.45], [8.74, 8.59, 3.39], [10.6, 0.86, 10.62], [7.98, 5.99, 4.92], [9.99, 8.11, 0.32]], "La": [[7.6, 5.9, 1.35], [4.56, 10.43, 1.77], [8.32, 2.59, 5.65], [3.44, 9.51, 8.18], [1.2, 5.0, 10.43], [4.89, 5.25, 9.19]], "O": [[5.59, 4.48, 1.66], [10.54, 1.29, 6.39], [3.26, 6.13, 10.61], [5.4, 3.34, 4.55], [7.67, 3.71, 0.09], [1.26, 8.85, 7.9], [2.86, 8.04, 5.08], [8.37, 7.75, 10.51], [0.46, 0.61, 8.82], [6.98, 6.17, 8.19], [9.85, 5.27, 1.74], [2.14, 0.13, 6.14], [8.87, 0.98, 0.81], [1.2, 3.16, 7.22], [6.54, 9.71, 0.46], [8.9, 2.64, 8.01], [1.75, 9.34, 3.2], [9.51, 10.18, 2.97], [3.08, 1.65, 0.4], [4.74, 6.43, 4.29], [6.62, 8.84, 8.32], [1.67, 5.92, 8.13], [7.19, 0.8, 9.11], [0.82, 0.93, 1.63], [0.04, 4.81, 4.03], [0.4, 7.17, 10.02], [7.39, 1.0, 3.86], [8.17, 9.26, 5.0], [2.95, 3.76, 8.96], [8.45, 4.91, 6.19], [10.5, 2.67, 10.02], [5.45, 9.49, 4.27], [1.29, 3.57, 1.82], [3.45, 1.46, 2.96], [6.85, 7.21, 5.62], [6.76, 0.46, 6.54], [9.49, 5.05, 9.12], [7.2, 7.87, 2.84], [4.49, 7.48, 7.18], [4.22, 4.95, 6.89], [3.47, 4.31, 3.39], [1.69, 2.79, 4.37], [9.68, 7.13, 7.28], [9.18, 9.7, 7.48], [0.17, 9.21, 5.59], [1.66, 6.42, 3.05], [4.31, 1.06, 8.46], [9.29, 2.59, 3.2], [6.25, 1.5, 1.28], [5.72, 7.09, 10.6], [3.76, 9.11, 10.4], [4.06, 8.01, 2.21], [10.05, 7.89, 2.14], [2.25, 5.4, 5.63], [3.51, 2.44, 5.99], [7.09, 5.25, 3.64], [0.01, 9.7, 0.39], [6.23, 3.05, 7.24], [5.33, 2.9, 9.8], [9.34, 7.1, 4.41]]}}, "density": {"method": "The volume that VASP's r²SCAN+rVV10 gave after the learned potential's quench.", "known_error": "It was 4% from the measured density (root mean square) in 45 oxide glasses and dense films.", "g_per_cm3": 3.73}, "thermal_conductivity": {"method": "Calculated by the harmonic theory of Allen and Feldman, in r²SCAN+rVV10 without spin, by our plane-wave PAW DFT code. That relaxed the cell's atoms again at its volume, to 0.003 eV/Å, and found its force constants by perturbation theory, at 500 eV and Γ. They were interpolated to 4×4×4 wavevectors, with the long-ranged forces of the Born charges. A mode's diffusivity sums its couplings to the others by the heat flux, and we gave that sum's delta function a Gaussian's standard deviation of 1.4 meV, which is four spacings of the lower half of the modes. The modes have Bose–Einstein statistics, and the structure is frozen at every temperature. Anharmonicity, the long free paths of sound waves, any electrons' heat and a film's interfaces are left out.", "known_error": "It usually reads low, and it failed its check on films. For about 55 bulk oxide glasses at room temperature, it gave a median 0.8 of the measured value, and 0.65 to 1.1 for eight in ten. About a quarter of those were measured as diffusivities, which we multiplied by our own heat capacities. For 19 oxide and nitride films the median was 0.8 too, but that range was 0.5 to 1.6, and it predicted the changes between one laboratory's films no better than assuming none. In–Zn and In–Ga–Zn oxides read 0.45 to 0.75, and no oxide of Hf or Zr could be checked. Other temperatures are nearly unchecked, and the cold values can be much lower still, as Si₃N₄'s was at 100 K.", "at_300_k_w_per_m_k": 1.11, "along_x_y_and_z_at_300_k_w_per_m_k": [1.01, 1.22, 1.11], "by_temperature_w_per_m_k": {"100 K": 0.452, "150 K": 0.694, "200 K": 0.877, "250 K": 1.01, "300 K": 1.11, "400 K": 1.24, "500 K": 1.31, "600 K": 1.36}}, "dielectric_response": {"method": "Perturbation theory in r²SCAN+rVV10 by our DFT code, on a shifted 2×2×2 mesh, with the ions' part from the harmonic modes at Γ. One soft mode can dominate that part in a cell.", "known_error": "These weren't themselves checked against measurements. In 356 oxide cells both constants were a median 2% above those of a method in VASP, whose static constant erred by about 25% against measured oxides. That one was 1.6 to 1.8 times too high for five of nine films with much La or Zr, and only 0.4 to 0.6 of the four highest measured constants, those of Nb₂O₅, SrTa₂O₆, LaLuO₃ and a bismuth borate.", "electronic_dielectric_constant": 3.0, "static_dielectric_constant": 10.9, "mean_born_charges_e": {"Al": 2.7, "La": 3.95, "O": -1.92}}, "run_times": ["r²SCAN+rVV10 relaxation, perturbation theory with a field and Allen–Feldman sums in our DFT code (100 atoms): 459 s on 16 vCPUs (AMD EPYC)."]}